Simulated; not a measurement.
{"formula": "In3AlAs4", "space_group": "P-43m", "property": "point defect", "of": {"defect": "Al vacancy"}, "method": {"name": "HSE06 supercell at one k-point, with the atoms relaxed from where r²SCAN+rVV10 left them after a search in PBEsol, and corrected for its size, with r²SCAN+rVV10's changes of energy in a larger supercell of 96 atoms", "program": "VASP 6.6.1, with our DFT code for the band gap and the permittivities, our DFT code for the step to the valence-band top, and pydefect 0.10.1 for the correction", "known_error": "This sort of defect wasn't checked systematically, but donors' levels deeper than 0.1 eV were 0.3 eV from measured ones on average, and anion vacancies' 0.5 eV; those tests had no larger supercell and no relaxation in the hybrid. Any check of this hybrid's levels against measurement, here or in the notes, used r²SCAN's step from the supercell's highest filled level to the valence-band top. None was repeated with the hybrid's own step, which is used here. That step is calculated in our DFT code, and is taken to be the same in VASP."}, "notes": ["Charges from +3 to −3 were calculated, in a supercell of 48 atoms whose images lie 10.3 Å apart. There, at one mean-value k-point, away from Γ, VASP relaxed 38 defect structures with PBEsol, and then, with r²SCAN+rVV10, the best at each charge that the defect held. A relaxation stops, often at its first step in the second functional, once it is predicted to gain under 4 meV more in the first or 8 meV in the second, and that gain is counted. One that runs out of steps may have up to 50 meV left. The size correction (after Kumagai and Oba) uses a static permittivity of 13.6."], "caution": "Some of these results are doubtful; see the notes after them.", "values": {"host_band_gap_eV": 1.03, "stable_charges": [3, 1, -2, -3], "further_charges_may_be_stable": true, "transition_levels": [{"charges": "+3/+1", "above_valence_band_eV": 0.24, "below_conduction_band_eV": 0.79}, {"charges": "+1/-2", "above_valence_band_eV": 0.74, "below_conduction_band_eV": 0.29}, {"charges": "-2/-3", "above_valence_band_eV": 0.86, "below_conduction_band_eV": 0.17}]}, "structure": {"cell": {"a": 5.972}, "sites": [["In", "3c", 0, 0.5, 0.5], ["Al", "1a", 0, 0, 0], ["As", "4e", 0.2391, 0.2391, 0.2391]], "relaxed_in": "r²SCAN+rVV10", "starting_structure": "an ordered model of a disordered alloy, made by putting other elements into a structure from the Materials Project or the Crystallography Open Database and relaxing it with the learned potential PET-OMat"}, "ground_state": {"method": "r²SCAN+rVV10", "program": "our DFT code", "energy_above_hull_meV_per_atom": 8, "magnetic_order": "none"}, "notes_on_the_results": {"notes": ["VASP then relaxed the perfect cell and seven of the defect's structures in HSE06, on the same lattice but without dispersion forces. The perfect cell's atoms hardly moved. The valence-band top is the perfect cell's highest level, moved by HSE06's own step from its k-point to the true top, and the gap of 1.0 eV is HSE06's by our DFT code. The step from the perfect cell's highest filled level to the valence-band top is 0.51 eV, by two HSE06 runs in our DFT code on r²SCAN+rVV10's structures: the perfect supercell at its one k-point, and the crystal's own cell on a k-mesh. Having only one k-point shifts that level, usually downwards through the exact exchange, and counting the step from it cancels that error.", "With r²SCAN+rVV10, VASP also relaxed the states that are stable or nearly so in a larger supercell, of 96 atoms whose images lie 14.6 Å apart, and corrected them likewise. That changed their energies by +0.01 eV at +3, +0.06 eV at +1, −0.03 eV at 0, −0.07 eV at −1, −0.26 eV at −2 and −0.12 eV at −3. HSE06 wasn't run in that cell, and its energies at those charges are given the same changes.", "At a charge of −2 the larger supercell lowered the energy by 0.17 eV against the nearest other charges', so the first one was relaxed again with r²SCAN+rVV10, from HSE06's structure. It ended no lower than before, so all of that change is taken to come from the cell's size.", "Not every state passed its checks in the larger supercell: at a charge of +2, a carrier that was held in the first cell didn't stay localised there. So that cell gives no settled energy at a charge of +2. Any figure for that charge is only rough, and takes its change from the nearest states that passed, as +0.03 eV at +2.", "The structure changes from the first supercell to the larger, by about 0.8 Å at a charge of −1. So that change of energy includes a change of form, which the hybrid may not share, and the levels beside such a charge are less sure.", "As the Fermi level rises through the gap, the defect's charge goes from +3 to +1, then −2, then −3. (+3/+1) lies 0.24 eV above the valence-band top and 0.79 eV below the conduction-band bottom. It takes more than one electron at once, but the energy at a charge of +2 isn't settled, so a negative U isn't shown. (+1/−2) lies 0.74 eV above the valence-band top and 0.29 eV below the conduction-band bottom. It takes more than one electron at once (negative U), and there the charge 0 lies 0.19 eV higher and −1 lies 0.46 eV higher. (−2/−3) lies 0.86 eV above the valence-band top and 0.17 eV below the conduction-band bottom.", "At a charge of −3, its 4 nearest As (at first 2.47 Å away) move about 0.25 Å inwards. At a charge of −2, with one unpaired electron and 67% of the atoms' spin on one As, its 4 nearest As (at first 2.47 Å away) move by up to 0.2 Å outwards and 0.3 Å inwards. At a charge of +1, one As atom nearby moves 2.4 Å, into the empty site, and then has 3 As at 2.49 Å. At a charge of +3, one As atom nearby moves 2.3 Å, into the empty site, and then has 3 As at 2.48 Å.", "At a charge of −1 it can rearrange, but the best such structure that was found seems to miss being stable by 0.46 eV (which isn't settled) where it comes nearest: one As atom nearby moves 2.3 Å, into the empty site, and then has 3 As at 2.48 to 2.53 Å.", "The defect's own relaxation in HSE06 gained 0.01 eV at +3, 0.02 eV at +2, 0.03 eV at +1, 0.01 eV at 0, 0.02 eV at −1, 0.08 eV at −2 and 0.02 eV at −3.", "The following capture's numbers are only for information, and aren't settled, since one of its two states isn't counted as stable. At a charge of +2 the defect can capture a hole from the valence-band top, which frees 0.60 eV. The atoms then move, by 8.9 amu^½ Å in mass-weighted distance, and give 0.63 eV to phonons, which is more than that, so it gives off no light. By the forces that set off that motion, the phonons' mean energy is 11 meV, and so the Huang–Rhys factor is 59. The two states' parabolas cross 0.00 eV up, which is the classical barrier to capture without light. Any error in HSE06's gap passes into these energies. This capture is at the level (+3/+2), 0.60 eV above the valence-band top and 0.43 eV below the conduction-band bottom. That isn't among the levels above, since the state at a charge of +2 seems to miss being stable by 0.36 eV (which isn't settled) where it comes nearest. In that state, with one unpaired electron and 42% of the atoms' spin on two In, one As atom nearby moves 2.3 Å, into the empty site, and then has 3 As at 2.49 Å.", "At a charge of −1 or above, the vacancy's holes can bond the anions around it in many ways. So further starting structures brought those anions together, or moved one towards the empty site. The most promising new structures, if any, were also relaxed in r²SCAN+rVV10, and count where it finds them clearly lower. A still lower one isn't ruled out. That near the valence-band top, and at so high a charge, (+3/+1) may not lie in the gap at all, given the error of the correction for the cell's size. That near the conduction-band bottom, and at so high a charge, (+1/−2) and (−2/−3) may not lie in the gap at all, given the error of the correction for the cell's size.", "At a charge of +1 and +3 it has in effect become As on Al's site beside a vacancy of As. No barrier to that change was calculated, so a plain vacancy may persist, with other levels. Only the nearest neighbours are listed, so longer bonds may be left out.", "The charge −2 is stable by only 0.09 eV, which is within this method's error, so it may not be stable at all.", "The remaining notes are on the crystal's structure and ground state.", "At its size, the gap in r²SCAN+rVV10 is typically 20 to 40% too narrow, by our tests, and can be under half the real one."]}, "run_times": {"this_property": ["Our DFT code, r²SCAN single point, 2 runs (8 atoms): 5 s (54 k-points) and 7 s (256 k-points) on 4 vCPUs (AMD EPYC).", "Our DFT code, r²SCAN single point with band energies, 3 runs (8 atoms): from 3 s (5×5×5 k-mesh, bands at 4 k-points) to 12 s (108 k-points, bands at 51 k-points) on 4 vCPUs (AMD EPYC), summing to 20 s.", "Our DFT code, HSE06 single point (8 atoms, 5×5×5 k-mesh): 27 s on 16 vCPUs (AMD EPYC).", "Our DFT code, r²SCAN DFPT Γ-point phonons, permittivity and Born charges with their ground state (8 atoms, 256 k-points, further k-points of its own for the field's response): 51 s on 16 vCPUs (AMD EPYC).", "pydefect, finite-size charge corrections, 58 runs: 2 to 4 s each on 4 vCPUs, summing to 2.2 min.", "Our DFT code, HSE06 single point of the perfect supercell for the step to the valence-band top (48 atoms, 1 k-point): 17 s on 16 vCPUs (Intel Xeon).", "Our DFT code, HSE06 single point with band edges for the step to the valence-band top (8 atoms, 125 k-points): 13 s on 16 vCPUs (Intel Xeon).", "Its runs, timed or not, include those on the perfect crystal, and the semilocal search for the defect's structures."]}}